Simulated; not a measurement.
{"material": "amorphous SiO₂/largely crystalline HfO₂ with an oxide layer of 75% Ge and 25% Nb", "family": "dipole layers between amorphous silica and largely crystalline hafnia", "design": {"dopant": "Nb", "codopant": "Ge", "share": 75}, "added_cations_1e14_per_cm2": {"Ge": 5.44, "Nb": 1.81}, "method": "Learned potentials made this structure. NEP89 quenched the two films, and PET-MAD relaxed them, and then, with every mass set to 25 u, melted the middle of the stack at 5000 K, held it at 3200 K for 4.5 ps, cooled it to 1400 K in 9 ps and then to 100 K, and relaxed it. r²SCAN at 500 eV (PAW, Γ point, dipole correction) then relaxed it for up to 12 steps, towards 0.12 eV/Å. Atoms tagged 0 stayed where the potentials put them, and those tagged 2 moved as one body. The undoped stacks' and crystalline oxides' values were calculated beforehand in the DFT code, with the same PAW files. A threshold shift is the vacuum step of a blank, which is the same stack with a layer of HfO₂, less this stack's.", "check_against_measurements": "This method missed its check: for six elements, differences between mean shifts were 0.32 V off, where 0.25 was allowed and predicting no change gives 0.44. That supports a large change's direction, and not its size. The other quantities are unchecked. No measured shift was compared for Ge. No measured shift was compared for Nb.", "limits": "There is no silicon channel, gate metal or fixed charge, and the layer was put at the interface by hand. The potentials have no explicit long-range electrostatics. PET-MAD's energies favour large dipoles more than r²SCAN's do, so it probably exaggerates differences between layers. The slab's free faces can set its gap. The melt's height is fixed by an assumed volume for each oxide, which the added thickness mostly repeats.", "note": "This is one small glass. Its step scatters from glass to glass by 0.6 to 1.2 V, depending on the layer, so only the mean of many is a prediction. A state's shares are as the DFT code divides it among the atoms, and another division would give other shares.", "zero_of_the_shifts": "The blank only adds HfO₂ to HfO₂, which should shift nothing, yet its vacuum step lies 0.26 ± 0.05 V from that of the stack with no layer, for an unknown cause. So the zero of these shifts is unsure by about that much, and those from the blank were mostly more negative than the measured ones. This layer's mean shift is negative from the blank and positive from the stack with no layer, so the calculation doesn't show which way it moves a threshold.", "threshold_shift_of_all_cells_V": {"mean": -0.084, "standard_error": 0.078, "cells": 128, "mean_from_the_stack_with_no_layer": 0.18}, "r2SCAN": {"vacuum_step_hafnia_less_silica_eV": -1.268, "slab_gap_eV": 3.637, "highest_filled_state_shares": {"O": 0.94, "Si": 0.0, "Hf": 0.06, "Nb": 0.0, "Ge": 0.0}, "lowest_empty_state_shares": {"O": 0.31, "Si": 0.0, "Hf": 0.06, "Nb": 0.61, "Ge": 0.01}, "threshold_shift_V": -1.117, "largest_force_left_eV_per_angstrom": 0.08, "dopants": {"Ge": {"effective_coordination_number": 4.06, "oxygen_bond_angstrom": 1.771, "share_of_its_oxygens_on_Si": 0.36, "share_of_its_oxygens_on_Hf": 0.45}, "Nb": {"effective_coordination_number": 4.97, "oxygen_bond_angstrom": 1.944, "share_of_its_oxygens_on_Si": 0.09, "share_of_its_oxygens_on_Hf": 0.73}}, "Si_O_Si_bridges": 43, "oxygens_on_one_Si": 10, "O_O_bonds": 0}, "structure_from_the_learned_potentials": {"cell_angstrom": [10.5, 10.5, 29.0], "elements": "O Si Si Si O O O Si O O O Si Si O Si O Si Si Si O Si O O Si O O O Si Si O O O O O Si O O Si O O Si O O O O Si O O Si O O O O Si O Si O O O Si Si O O Si O O O O O O O O Hf O O Hf O O O O Hf O O Hf Hf O Hf O O O Hf O Hf O O O O O Hf O Hf O O O Hf O O Hf O O Hf Hf O O Hf O O O O Hf Hf O O O O Hf O Hf O O Hf O O O Hf O O O Hf O Hf O O Hf O Nb O O O O O Nb Ge O Ge Ge O Ge O O O O Ge O O Ge O O O", "tags": "1110001111100100011011100101100111000101100000110010101100000111001000012121221112122112221111122121211122121111212222112211112222121122222211211111111111111111111111111", "positions_angstrom": [[1.576, 1.908, 12.19], [4.188, 5.043, 11.033], [6.65, 7.097, 8.996], [1.159, 3.825, 5.823], [6.919, 7.622, 5.839], [6.469, 1.469, 6.06], [10.138, 4.133, 9.758], [8.935, 3.533, 10.679], [5.372, 1.772, 16.471], [5.616, 1.039, 9.479], [4.255, 9.427, 10.718], [8.874, 3.632, 6.149], [10.361, 4.846, 8.324], [2.688, 8.092, 14.12], [3.841, 4.795, 5.627], [1.033, 4.197, 7.41], [7.846, 0.888, 6.738], [7.18, 1.317, 9.676], [4.292, 0.188, 9.734], [4.77, 3.497, 5.228], [7.227, 5.71, 11.429], [9.86, 0.599, 10.175], [4.813, 8.172, 12.746], [8.081, 8.376, 6.723], [1.217, 0.791, 8.06], [8.35, 4.608, 11.708], [1.856, 8.238, 7.241], [3.805, 9.16, 13.556], [0.536, 10.426, 9.3], [8.982, 2.022, 6.442], [10.392, 9.069, 8.693], [5.721, 5.099, 11.586], [6.033, 7.794, 10.313], [7.566, 6.786, 12.618], [2.26, 1.358, 6.957], [3.602, 4.779, 7.226], [3.718, 9.927, 8.451], [9.104, 0.914, 11.592], [2.317, 4.683, 5.035], [7.743, 2.848, 9.783], [2.348, 0.627, 11.542], [7.567, 8.204, 8.282], [1.594, 2.268, 5.809], [10.159, 4.002, 5.197], [4.715, 6.122, 5.306], [6.066, 3.047, 6.111], [3.78, 6.625, 10.807], [7.574, 0.623, 11.101], [0.318, 7.854, 7.716], [0.245, 6.421, 8.49], [1.545, 10.124, 10.54], [8.157, 9.908, 6.182], [9.319, 0.296, 13.085], [4.162, 3.597, 8.169], [9.464, 2.469, 11.761], [4.676, 7.955, 11.15], [7.372, 3.883, 5.587], [3.384, 2.216, 7.77], [7.768, 0.681, 8.323], [3.17, 9.232, 7.074], [5.41, 7.195, 6.315], [4.094, 4.137, 9.685], [7.489, 5.96, 9.801], [0.549, 5.236, 14.905], [5.585, 6.609, 7.83], [2.811, 0.039, 6.181], [3.417, 1.298, 10.526], [9.612, 7.793, 6.596], [8.996, 4.578, 7.471], [4.389, 8.449, 6.383], [5.712, 3.369, 7.683], [4.587, 10.088, 14.644], [4.243, 10.44, 23.537], [6.706, 9.593, 17.325], [5.715, 10.441, 22.152], [5.82, 1.181, 18.425], [2.95, 8.697, 23.909], [8.235, 6.939, 21.957], [1.826, 8.649, 20.334], [7.075, 8.86, 20.315], [6.581, 3.464, 15.711], [8.238, 3.44, 21.958], [7.888, 3.032, 17.277], [4.243, 3.44, 23.539], [6.827, 5.193, 22.443], [4.825, 4.386, 16.015], [0.757, 0.573, 16.809], [5.71, 6.941, 22.149], [0.144, 1.69, 23.96], [0.143, 8.691, 23.962], [4.06, 3.474, 20.014], [0.719, 8.668, 16.48], [8.01, 7.285, 19.693], [9.8, 10.44, 18.203], [3.514, 2.43, 14.101], [2.99, 10.441, 21.951], [5.391, 8.689, 23.965], [4.156, 6.39, 18.139], [9.495, 3.44, 23.54], [3.801, 8.178, 16.528], [1.576, 5.195, 22.438], [1.908, 1.748, 20.293], [9.022, 7.835, 17.815], [9.562, 4.235, 18.726], [1.58, 1.692, 22.436], [0.459, 6.944, 22.147], [4.362, 5.288, 20.483], [6.83, 1.69, 22.445], [7.297, 1.293, 19.838], [10.02, 6.296, 14.176], [2.978, 6.671, 19.863], [8.975, 0.102, 20.001], [5.715, 3.441, 22.152], [7.431, 5.28, 20.265], [1.579, 8.693, 22.435], [0.464, 10.442, 22.146], [0.141, 5.192, 23.962], [5.388, 5.192, 23.965], [1.792, 10.155, 18.311], [0.766, 3.294, 19.643], [9.493, 6.941, 23.539], [8.241, 10.434, 21.959], [9.644, 8.593, 20.126], [7.351, 1.959, 14.562], [7.657, 7.699, 15.261], [7.931, 3.455, 19.653], [2.988, 3.443, 21.955], [9.498, 10.438, 23.538], [8.201, 5.193, 23.913], [8.204, 1.693, 23.914], [3.114, 10.329, 19.781], [2.948, 5.197, 23.908], [2.186, 10.358, 15.444], [9.646, 2.055, 20.171], [6.828, 8.691, 22.442], [2.983, 6.95, 21.953], [0.462, 3.443, 22.147], [2.951, 1.694, 23.908], [4.24, 6.942, 23.537], [5.391, 1.69, 23.965], [0.509, 8.463, 18.59], [4.51, 1.375, 19.965], [8.201, 8.69, 23.915], [3.286, 5.124, 16.956], [2.815, 3.86, 18.472], [3.783, 1.196, 15.492], [6.557, 7.185, 18.247], [1.024, 4.068, 13.859], [7.5, 4.93, 14.816], [5.877, 3.234, 18.975], [4.233, 8.423, 19.68], [5.089, 8.287, 17.97], [9.653, 3.285, 17.004], [1.897, 5.787, 15.635], [8.117, 8.759, 16.582], [8.759, 0.962, 14.642], [2.944, 10.261, 12.735], [2.312, 3.237, 13.058], [3.198, 4.393, 12.122], [0.467, 2.417, 17.794], [1.547, 5.056, 20.395], [1.573, 6.826, 18.407], [8.237, 6.408, 14.224], [9.972, 1.9, 15.598], [4.437, 10.261, 18.1], [2.28, 8.563, 15.736], [8.984, 10.062, 15.708], [2.545, 1.815, 16.665], [10.089, 4.644, 16.072]]}, "structure_after_r2SCAN": {"cell_angstrom": [10.5, 10.5, 29.0], "elements": "O Si Si Si O O O Si O O O Si Si O Si O Si Si Si O Si O O Si O O O Si Si O O O O O Si O O Si O O Si O O O O Si O O Si O O O O Si O Si O O O Si Si O O Si O O O O O O O O Hf O O Hf O O O O Hf O O Hf Hf O Hf O O O Hf O Hf O O O O O Hf O Hf O O O Hf O O Hf O O Hf Hf O O Hf O O O O Hf Hf O O O O Hf O Hf O O Hf O O O Hf O O O Hf O Hf O O Hf O Nb O O O O O Nb Ge O Ge Ge O Ge O O O O Ge O O Ge O O O", "tags": "1110001111100100011011100101100111000101100000110010101100000111001000012121221112122112221111122121211122121111212222112211112222121122222211211111111111111111111111111", "positions_angstrom": [[1.509, 1.814, 12.128], [4.129, 5.009, 11.021], [6.664, 7.071, 8.985], [1.159, 3.825, 5.823], [6.919, 7.622, 5.839], [6.469, 1.469, 6.06], [10.14, 4.117, 9.757], [8.928, 3.513, 10.672], [5.164, 1.556, 16.447], [5.592, 1.077, 9.448], [4.34, 9.408, 10.704], [8.874, 3.632, 6.149], [10.361, 4.846, 8.324], [2.578, 7.926, 14.03], [3.841, 4.795, 5.627], [1.033, 4.197, 7.41], [7.846, 0.888, 6.738], [7.159, 1.328, 9.657], [4.306, 0.179, 9.734], [4.77, 3.497, 5.228], [7.176, 5.659, 11.394], [9.883, 0.592, 10.186], [4.749, 8.074, 12.72], [8.081, 8.376, 6.723], [1.217, 0.791, 8.06], [8.318, 4.582, 11.69], [1.856, 8.238, 7.241], [3.7, 9.014, 13.526], [0.535, 10.42, 9.288], [8.982, 2.022, 6.442], [10.392, 9.069, 8.693], [5.672, 5.037, 11.533], [6.043, 7.71, 10.331], [7.451, 6.695, 12.625], [2.26, 1.358, 6.957], [3.602, 4.779, 7.226], [3.718, 9.927, 8.451], [9.074, 0.879, 11.576], [2.317, 4.683, 5.035], [7.736, 2.848, 9.764], [2.317, 0.543, 11.519], [7.567, 8.204, 8.282], [1.594, 2.268, 5.809], [10.159, 4.002, 5.197], [4.715, 6.122, 5.306], [6.066, 3.047, 6.111], [3.745, 6.593, 10.758], [7.552, 0.6, 11.057], [0.318, 7.854, 7.716], [0.245, 6.421, 8.49], [1.564, 10.049, 10.482], [8.157, 9.908, 6.182], [9.244, 0.206, 13.045], [4.162, 3.597, 8.169], [9.415, 2.437, 11.764], [4.665, 7.905, 11.124], [7.372, 3.883, 5.587], [3.384, 2.216, 7.77], [7.768, 0.681, 8.323], [3.17, 9.232, 7.074], [5.41, 7.195, 6.315], [4.037, 4.099, 9.682], [7.488, 5.913, 9.77], [0.398, 5.042, 14.86], [5.585, 6.609, 7.83], [2.811, 0.039, 6.181], [3.417, 1.245, 10.562], [9.612, 7.793, 6.596], [8.996, 4.578, 7.471], [4.389, 8.449, 6.383], [5.712, 3.369, 7.683], [4.464, 9.932, 14.622], [4.055, 10.123, 23.46], [6.531, 9.346, 17.31], [5.528, 10.124, 22.075], [5.625, 0.876, 18.357], [2.763, 8.381, 23.832], [8.048, 6.623, 21.881], [1.63, 8.351, 20.247], [6.872, 8.53, 20.236], [6.403, 3.242, 15.66], [8.051, 3.124, 21.882], [7.714, 2.798, 17.204], [4.055, 3.124, 23.463], [6.639, 4.877, 22.367], [4.645, 4.156, 15.978], [0.569, 0.313, 16.732], [5.522, 6.625, 22.073], [-0.044, 1.374, 23.883], [-0.044, 8.375, 23.886], [3.897, 3.191, 19.953], [0.572, 8.417, 16.396], [7.825, 6.973, 19.614], [9.598, 10.133, 18.116], [3.432, 2.293, 14.004], [2.802, 10.125, 21.874], [5.203, 8.373, 23.888], [3.96, 6.112, 18.068], [9.307, 3.124, 23.463], [3.664, 7.923, 16.452], [1.389, 4.878, 22.361], [1.706, 1.432, 20.229], [8.843, 7.558, 17.734], [9.384, 3.956, 18.682], [1.392, 1.376, 22.36], [0.271, 6.627, 22.07], [4.178, 5.007, 20.404], [6.642, 1.374, 22.368], [7.109, 0.972, 19.753], [9.843, 6.092, 14.175], [2.781, 6.378, 19.787], [8.789, -0.198, 19.926], [5.527, 3.125, 22.076], [7.245, 4.965, 20.192], [1.392, 8.376, 22.359], [0.276, 10.126, 22.07], [-0.046, 4.876, 23.886], [5.201, 4.875, 23.889], [1.589, 9.92, 18.25], [0.581, 2.988, 19.599], [9.305, 6.625, 23.463], [8.053, 10.118, 21.882], [9.457, 8.293, 20.052], [7.147, 1.723, 14.515], [7.431, 7.448, 15.27], [7.742, 3.151, 19.575], [2.8, 3.126, 21.879], [9.31, 10.122, 23.462], [8.014, 4.877, 23.836], [8.016, 1.376, 23.838], [2.92, 10.038, 19.71], [2.76, 4.88, 23.832], [2.078, 10.122, 15.439], [9.45, 1.746, 20.111], [6.641, 8.375, 22.366], [2.796, 6.634, 21.877], [0.275, 3.127, 22.07], [2.764, 1.377, 23.832], [4.052, 6.626, 23.461], [5.204, 1.374, 23.889], [0.327, 8.18, 18.504], [4.31, 1.084, 19.894], [8.014, 8.374, 23.839], [3.082, 4.853, 16.896], [2.651, 3.576, 18.415], [3.601, 1.03, 15.411], [6.369, 6.879, 18.17], [0.907, 3.914, 13.786], [7.347, 4.701, 14.773], [5.709, 2.936, 18.926], [4.039, 8.126, 19.623], [4.911, 8.001, 17.919], [9.49, 3.038, 16.957], [1.75, 5.625, 15.558], [7.941, 8.536, 16.546], [8.571, 0.75, 14.597], [2.85, 10.13, 12.706], [2.241, 3.149, 12.995], [3.127, 4.356, 12.108], [0.256, 2.11, 17.77], [1.36, 4.755, 20.324], [1.376, 6.527, 18.328], [8.067, 6.203, 14.218], [9.766, 1.67, 15.574], [4.24, 9.965, 18.048], [2.144, 8.314, 15.664], [8.795, 9.81, 15.608], [2.281, 1.689, 16.472], [10.007, 4.386, 16.046]]}, "run_times": ["melt and quench of 2 cells with the learned potential PET-MAD, 64 runs (169 atoms): 3,325 to 6,371 s each on 4 vCPUs (AMD EPYC, Intel Xeon).", "r²SCAN relaxation, 128 runs (169 atoms): 109 to 1,990 s each on 16 vCPUs (AMD EPYC, Intel Xeon).", "HSE06 single point, 4 runs (169 atoms): 419 to 728 s each on 16 vCPUs (AMD EPYC, Intel Xeon)."]}